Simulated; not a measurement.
{"material": "amorphous Sb₅₆Se₄₄", "family": "infrared chalcogenide glasses", "design": {"base": "Se", "second": "Sb", "second_percent": 56, "third": null, "third_percent": 0, "fourth": null, "fourth_percent": 0}, "nominal_atomic_percent": {"Sb": 56.0, "Se": 44.0}, "method": "One cell of this glass, which learned potentials quenched from the melt and DFT then relaxed. One cell's values scatter about the glass's. The melts were cooled under a load, which was chosen to bring six trial glasses near their measured densities. So fast a quench leaves more disorder than a real glass has, and the composition may really crystallise or unmix. VASP then calculated the cells in r²SCAN+rVV10 at one k-point, without spin. A cell counts as relaxed if no force is over 0.15 eV/Å. A learned potential proposes how the ions follow a strain or a field, and directions in which it slides are pinned. That can leave one cell's modulus a fifth too high. The moduli are Voigt's averages, an upper bound. Neighbours are counted within 0.4 Å of the sum of their covalent radii but not across four-membered rings, and their means are over the atoms. The mean bond length averages each kind of bond's median. The formation energy is from the elements' crystals and molecules, whose runs had their own cutoff and k-meshes, with no correction. The electrons' responses are plain r²SCAN's. The spectrum is of independent electrons on a finer mesh, with the empty bands raised by HSE06's shift. Tauc's line is fitted where α is 100,000 to 400,000 per cm. The index is at 1550 nm, from that spectrum alone. The index leaves out the defects' absorption, below the Tauc gap or under 0.25 eV in r²SCAN. A nearly gapless cell's index can be a fifth from the others'.", "check_against_measurements": {"summary": "Against measurements on chalcogenide films and glasses, this method's mean error, and its root-mean-square error in a change, were: density 3% low and 4% (32 cases, and 1 with no value); Young's modulus 14% low and 20% (32 cases); index 7% high and 11% (18 cases); dielectric constant κ 4% high and 24% (8 cases, and 2 with no value); Tauc gap 22% low and 29% (27 cases). Over amorphous materials of all sorts, they were 1% high and 2% for 50 bond lengths, and 1% high and 13% for 53 coordination numbers. Between like materials the Tauc gap did no better than predicting no change. There were too few cases to judge dielectric constant κ. No formation energy or thermal conductivity was compared.", "properties": {"density": {"bar": "met", "least_change_taken_as_resolved": "10%"}, "Young's modulus": {"bar": "missed, with an error in a change of 20%, against a bar of 13% and 44% for predicting no change", "least_change_taken_as_resolved": "22%"}, "refractive index": {"bar": "missed, with an error in a change of 11%, against a bar of 3.5% and 22% for predicting no change", "least_change_taken_as_resolved": "13%"}, "mean bond length": {"bar": "missed, with an error in a change of 2.7% among films, against a bar of 2% and 22% for predicting no change", "least_change_taken_as_resolved": "4%"}, "mean coordination number": {"bar": "missed, with an error in a change of 13% (15% among films), against a bar of 10% and 69% for predicting no change", "least_change_taken_as_resolved": "17%"}}, "failed": {"Tauc gap, between like materials": "an error in a change of 29%, against a bar of 9% and 24% for predicting no change"}}, "atoms_in_the_cell": {"Sb": 56, "Se": 44}, "density_g_per_cm3": 5.561, "youngs_modulus_gpa": 24.886, "mean_coordination": 2.64, "mean_bond_length_angstrom": 2.735, "formation_energy_ev_per_atom": -0.086, "bulk_modulus_gpa": 18.969, "shear_modulus_gpa": 9.711, "failures": [], "structure_from_the_learned_potential": {"cubic_cell_side_angstrom": 14.29, "positions_angstrom": {"Sb": [[3.135, 14.023, 6.017], [1.222, 1.431, 3.956], [7.14, 3.496, 3.213], [3.299, 9.977, 4.751], [9.222, 5.438, 3.542], [12.477, 6.509, 3.281], [13.662, 12.528, 2.919], [8.481, 7.66, 1.881], [10.832, 9.945, 4.192], [10.117, 4.766, 7.452], [8.058, 11.648, 1.635], [5.249, 8.404, 6.174], [5.064, 12.168, 0.219], [13.281, 12.094, 6.976], [9.407, 6.399, 11.522], [5.519, 4.707, 1.122], [5.516, 6.801, 3.732], [10.176, 4.52, 0.513], [11.282, 8.702, 1.574], [0.502, 10.653, 11.115], [10.156, 0.435, 13.078], [13.358, 1.755, 11.223], [11.245, 9.139, 11.799], [10.02, 0.232, 3.359], [10.477, 12.809, 5.852], [6.724, 0.802, 6.903], [4.583, 0.318, 1.699], [1.356, 7.775, 2.233], [13.248, 5.462, 9.954], [7.63, 9.846, 3.9], [7.62, 3.668, 8.491], [6.381, 0.719, 11.628], [6.17, 2.067, 14.246], [12.828, 11.154, 13.177], [8.759, 2.119, 1.223], [2.315, 11.197, 0.739], [12.181, 3.81, 4.506], [6.345, 11.664, 10.089], [2.257, 4.171, 12.512], [5.522, 4.833, 11.635], [10.573, 0.873, 7.509], [0.442, 2.408, 1.33], [0.432, 8.485, 7.941], [3.863, 4.604, 6.655], [8.675, 6.819, 5.987], [7.469, 9.201, 11.28], [10.851, 3.989, 12.044], [2.956, 5.544, 4.047], [3.936, 7.347, 11.452], [2.656, 12.416, 9.518], [5.004, 9.357, 2.509], [7.503, 12.35, 5.717], [2.252, 2.772, 8.952], [9.864, 11.625, 8.577], [1.235, 13.385, 13.442], [11.141, 12.607, 11.275]], "Se": [[4.689, 12.203, 4.897], [7.123, 5.904, 9.842], [7.46, 13.741, 3.206], [4.269, 10.382, 9.212], [0.443, 8.081, 10.523], [1.923, 12.845, 3.112], [1.838, 5.099, 10.068], [13.995, 3.9, 12.831], [12.698, 13.728, 9.546], [10.714, 6.692, 9.17], [6.448, 4.709, 6.369], [7.922, 13.39, 13.029], [11.776, 7.008, 13.113], [14.216, 5.802, 1.377], [5.723, 8.459, 13.043], [4.545, 13.137, 12.08], [4.87, 1.554, 5.191], [3.387, 3.602, 2.407], [14.12, 9.7, 1.319], [0.43, 3.671, 5.102], [2.57, 10.146, 12.54], [9.141, 10.025, 13.123], [7.617, 10.473, 7.902], [13.31, 0.215, 4.699], [0.206, 7.497, 4.572], [3.565, 7.017, 7.625], [13.533, 0.216, 0.427], [9.23, 2.118, 11.279], [12.126, 2.725, 2.162], [4.249, 14.247, 8.431], [10.595, 12.46, 1.704], [13.537, 10.605, 4.773], [1.671, 11.594, 7.24], [13.156, 3.01, 8.945], [2.446, 6.589, 13.449], [8.763, 13.998, 9.023], [13.852, 6.086, 7.486], [1.61, 1.197, 10.95], [12.545, 9.957, 8.311], [4.725, 2.939, 9.935], [7.971, 5.82, 14.081], [8.856, 1.975, 5.67], [2.743, 1.141, 14.285], [11.141, 7.816, 5.67]]}}, "structure_relaxed_by_dft": {"cubic_cell_side_angstrom": 14.54, "positions_angstrom": {"Sb": [[3.276, 14.243, 6.179], [1.189, 1.353, 4.011], [7.257, 3.685, 3.247], [3.437, 10.24, 4.846], [9.335, 5.688, 3.589], [12.712, 6.646, 3.215], [13.854, 12.78, 2.871], [8.678, 7.978, 1.961], [11.11, 10.137, 4.273], [10.335, 4.938, 7.609], [8.149, 12.007, 1.818], [5.344, 8.632, 6.303], [5.083, 12.461, 14.485], [13.519, 12.285, 7.038], [9.894, 6.514, 11.667], [5.506, 4.791, 1.216], [5.547, 7.007, 3.849], [10.034, 4.593, 0.424], [11.488, 8.862, 1.684], [0.419, 10.863, 11.135], [10.123, 0.693, 13.267], [13.697, 1.814, 11.342], [11.17, 9.576, 11.987], [10.163, 0.329, 3.607], [10.552, 13.016, 6.067], [6.871, 0.887, 6.998], [4.528, 0.223, 1.602], [1.252, 7.928, 1.955], [13.76, 5.557, 10.04], [7.803, 9.991, 3.924], [7.783, 3.877, 8.655], [6.353, 0.81, 11.953], [6.161, 2.076, 0.075], [12.943, 11.455, 13.223], [8.832, 2.091, 1.312], [2.318, 11.503, 0.574], [12.459, 4.015, 4.526], [6.597, 11.422, 10.435], [2.404, 3.973, 12.455], [6.152, 4.793, 12.067], [10.64, 0.782, 7.832], [0.394, 2.456, 1.421], [0.419, 8.626, 7.831], [4.058, 4.812, 6.838], [8.964, 7.012, 6.129], [7.405, 9.08, 12.034], [11.061, 3.944, 12.349], [3.016, 5.65, 4.238], [4.342, 7.174, 11.986], [2.893, 12.35, 9.584], [5.152, 9.596, 2.623], [7.589, 12.697, 6.034], [2.609, 2.679, 8.91], [10.117, 11.803, 8.814], [1.137, 13.748, 13.653], [11.133, 13.023, 11.5]], "Se": [[4.735, 12.498, 4.813], [7.315, 6.028, 10.071], [7.611, 13.973, 3.603], [4.499, 10.282, 9.424], [0.825, 8.368, 10.393], [1.837, 13.072, 3.142], [2.047, 5.022, 10.034], [14.39, 3.92, 12.888], [12.681, 14.024, 9.673], [11.148, 6.761, 9.336], [6.638, 4.903, 6.524], [7.989, 13.702, 13.265], [12.085, 7.383, 13.008], [14.284, 5.957, 1.205], [5.529, 8.627, 13.812], [4.444, 13.547, 12.172], [4.942, 1.603, 5.353], [3.419, 3.689, 2.614], [14.328, 9.927, 1.236], [0.304, 3.529, 5.305], [2.474, 10.409, 12.665], [9.145, 10.243, 13.59], [8.151, 10.092, 8.755], [13.454, 0.19, 4.653], [0.244, 7.618, 4.383], [3.632, 7.24, 7.701], [13.726, 0.238, 0.554], [9.187, 2.353, 11.447], [12.326, 2.889, 2.226], [4.529, 14.151, 8.496], [10.651, 12.749, 1.837], [13.695, 10.784, 4.822], [1.759, 11.698, 7.311], [13.229, 3.146, 9.147], [2.566, 6.318, 13.641], [8.752, 14.117, 9.234], [14.191, 6.146, 7.527], [1.652, 1.122, 10.849], [12.83, 10.187, 8.47], [4.942, 2.895, 9.995], [7.815, 5.786, 14.095], [9.017, 2.067, 5.849], [2.682, 1.182, 14.538], [11.435, 7.954, 5.714]]}}, "run_times": ["melt and quench on a learned NEP in LAMMPS, and an anneal on PET-MAD-S 1.6, 6 runs (100 atoms): 793 to 843 s each on 4 vCPUs (AMD EPYC, Intel Xeon).", "r²SCAN+rVV10 relaxation in VASP, 6 runs (100 atoms): 582 to 1,592 s each on 16 vCPUs (AMD EPYC).", "r²SCAN response to a field in VASP, 3 runs (100 atoms): 1,506 to 3,142 s each on 16 vCPUs (AMD EPYC, Intel Xeon).", "r²SCAN+rVV10 force constants in VASP, 3 runs (100 atoms): 389 to 1,102 s each on 16 vCPUs (AMD EPYC, Intel Xeon).", "r²SCAN+rVV10 elastic constants in VASP, 6 runs (100 atoms): 671 to 947 s each on 16 vCPUs (AMD EPYC, Intel Xeon).", "HSE06 levels in VASP, 4 runs (100 atoms): 170 to 463 s each on 16 vCPUs (AMD EPYC, Intel Xeon).", "r²SCAN optical spectrum in VASP, 4 runs (100 atoms): 424 to 1,229 s each on 16 vCPUs (AMD EPYC, Intel Xeon).", "r²SCAN response to a field in VASP, with no result: 4,838 s on 16 vCPUs (Intel Xeon)."]}